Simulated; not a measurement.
{"formula": "Y7AsS5", "space_group": "Cmcm", "property": "relaxed structure and formation energy", "method": {"name": "r²SCAN", "program": "dft", "known_error": "On compounds other than oxides and halides in our tests, it missed measured formation enthalpies by 0.06 eV per atom and volumes by 1.6% on average. Its competing phases and elements may have used any of our builds. Put on one zero, their energies agreed within 0.13 meV per atom in nine of ten, but about one magnetic run in fifty ended in another state."}, "notes": ["A learned potential took the relaxation's first steps, and DFT finished it. No distortion of lower symmetry was looked for, except any that an order of spins or orbitals brings, so the crystal may be unstable against one.", "The hull is built from a list of measured and predicted phases of these elements, in the same method. Most of those were relaxed by a learned potential and then loosely by DFT, which in a few left the potential's cell as it was.", "In our tests the cohesive energies of 22 transition metals missed by 0.4 eV per atom on average, and a compound carries its elements' errors in proportion.", "The states at the Fermi level are averaged over about 0.1 eV.", "A label such as Y1 counts that element's sites, in the structure's order.", "The formation energy is relative to hcp Y (ferromagnetic in r²SCAN, unlike the real metal; the moments lower that metal by about 40 meV per Y atom), black As (not its usual form) and orthorhombic S₈.", "Our list of phases has no other structure of this formula, so none was compared."], "caution": "Some of these results are doubtful; see the notes after them.", "values": {"formation_energy_eV_per_atom": -2.006, "energy_above_hull_meV_per_atom": 33, "cohesive_energy_eV_per_atom": 5.58, "band_gap_eV": 0.0, "states_at_fermi_level_per_eV_per_atom": 0.45, "unenhanced_sommerfeld_coefficient_mJ_per_K2_per_mol_of_atoms": 1.06, "density_g_per_cm3": 4.9, "volume_Å3_per_atom": 22.33, "magnetic_order": "ferromagnetic", "kind_of_order_is_decided_in_this_method": false, "net_moment_μB_per_formula_unit": 0.66, "dimensions_of_bonding": 3, "is_polar": false, "nearest_neighbours_Å": {"Y–S": 2.69, "Y–As": 2.87}, "neighbours": {"Y1": "2 S at 2.69 Å and 2 As at 2.87 Å [YS₂As₂, with angles of 86, 106 and 135°]", "Y2": "5 S (2 at 2.75, 2 at 2.77 and 1 at 2.92 Å) and 1 As at 3.39 Å [YS₅As octahedron, angles 85 to 96°]", "Y3": "3 S (1 at 2.72 and 2 at 2.76 Å), 2 As at 2.99 Å and 1 Y at 3.36 Å", "Y4": "6 S at 2.69 to 2.78 Å [YS₆ octahedron]", "As": "8 Y (2 at 2.87, 4 at 2.99 and 2 at 3.39 Å)", "S1": "6 Y (4 at 2.78 and 2 at 2.92 Å)", "S2 and S3": "6 Y at 2.69 to 2.77 Å"}, "lowest_mixture_of_other_formulas": [{"formula": "Y6S5", "space_group": "C2/m", "share_of_atoms": 0.761, "formation_energy_eV_per_atom": -2.068, "structure_is_from": "Alexandria"}, {"formula": "Y3As2S", "space_group": "Immm", "share_of_atoms": 0.231, "formation_energy_eV_per_atom": -2.009, "structure_is_from": "Alexandria"}, {"formula": "Y", "share_of_atoms": 0.008}], "energy_above_that_mixture_meV_per_atom": 33}, "structure": {"cell": {"a": 3.901, "b": 12.855, "c": 23.158}, "sites": [["Y", "4c", 0, 0.4696, 0.25], ["Y", "8f", 0, 0.0929, 0.6148], ["Y", "8f", 0, 0.1873, 0.1775], ["Y", "8f", 0, 0.3619, 0.5374], ["As", "4c", 0, 0.8062, 0.25], ["S", "4a", 0, 0, 0], ["S", "8f", 0, 0.2762, 0.071], ["S", "8f", 0, 0.4511, 0.6425]], "relaxed_in": "r²SCAN", "before_relaxation": {"source": "a calculated one from the Alexandria database", "space_group": "Cmcm", "cell": {"a": 3.905, "b": 12.851, "c": 23.297}, "sites": [["Y", "4c", 0, 0.4717, 0.25], ["Y", "8f", 0, 0.0906, 0.6139], ["Y", "8f", 0, 0.1889, 0.1773], ["Y", "8f", 0, 0.3619, 0.5376], ["As", "4c", 0, 0.8077, 0.25], ["S", "4a", 0, 0, 0], ["S", "8f", 0, 0.2768, 0.071], ["S", "8f", 0, 0.4494, 0.643]]}}, "notes_on_the_results": {"notes": ["A rougher run with slight opposed spins ended close enough in energy to parallel spins that those may not be the lowest, so the kind of order isn't decided.", "Through its 0 to 2 As and 2 to 6 S, each Y shares edges with 6 to 12 Y, and corners with 6 to 12 Y (Y–S/As–Y 86 to 180°).", "DFT often gives a metal weak moments that the real one lacks, so this one's may not be real."]}, "run_times": {"relaxation_and_ground_state": ["The learned potential PET-MAD, first guess at the structure, which DFT may not use (26 atoms): 16 s on 4 vCPUs (AMD EPYC).", "r²SCAN single point, 2 runs (26 atoms): 19 s (54 k-points, light settings) and 30 s (20 k-points, spin-polarised) on 4 vCPUs (AMD EPYC).", "r²SCAN single point, 13 runs: from 19 s (26 atoms, 54 k-points, spin-polarised, light settings) to 2.1 min (52 atoms, 48 k-points, spin-polarised, light settings) on 16 vCPUs, summing to 9.8 min.", "r²SCAN relaxation, 3 runs (26 atoms): from 21 s (80 k-points, 4 steps) to 57 s (80 k-points, spin-polarised, 6 steps) on 16 vCPUs (AMD EPYC), summing to 2.0 min.", "r²SCAN single point with band energies (26 atoms, 216 k-points, bands at 90 k-points, spin-polarised): 2.1 min on 16 vCPUs (AMD EPYC).", "Together these used 3.8 vCPU-hours."]}}